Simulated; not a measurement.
{"formula": "BaNdInO4", "space_group": "P2_1/c", "property": "phonon spectrum", "method": {"name": "harmonic phonons by finite displacements in r²SCAN", "program": "Our DFT code for the forces and phonopy 4.13 for the interpolation, with our own scripts for the force constants and sums", "known_error": "In our tests of r²SCAN on insulators without moments, the highest optical frequency at Γ, without any longitudinal shift, was typically 1.3% from the measured one (91 crystals) and the entropy at 298 K 1.2% (62), with nine in ten within about 6 and 4%, but one soft polar mode was 30% too low."}, "notes": ["The force constants are from frozen waves at 8 distinct wavevectors, on a superlattice that is at least 12 Å across.", "The LO–TO splitting is from Born charges and ε∞ found by perturbation theory in our DFT code with r²SCAN.", "The sums over the modes are given whether or not the crystal survives to each temperature, and leave out anharmonicity and thermal expansion.", "The sums also lack the part of the 4f electrons that are held in the core.", "An instability between the calculated wavevectors could be missed, as could a weak one to a uniform strain.", "The Debye temperature is that of a Debye spectrum with the same mean frequency, and can lie far from the usual one, which rests on the sound waves.", "The dispersion's lines are in the reciprocal axes of the conventional cell, and run from Γ up to the wave that doubles the primitive cell. A point with * is interpolated, which is least sure for the lowest branches, and can make a real mode imaginary. At ζ = 0 the longitudinal modes have their shift for that direction.", "Wavevectors q are in the reciprocal axes of the conventional cell.", "Our tests of these vibrations against measurement had no crystal with a partly filled 4f shell in the core.", "The remaining notes are on the crystal's structure and ground state.", "Nd is calculated as trivalent, with its 4f electrons held in the core, so their moment and levels are left out. Its PAW file is pslibrary's, regenerated with an added f projector that was set by agreement with VASP.", "The gap in r²SCAN is usually too narrow, but the 4f levels that are left out, above all Pr's and Tb's, can really lie inside a wide gap, and make the real one narrower still."], "values": {"has_imaginary_modes": false, "highest_frequency_cm-1": 668, "optical_frequencies_at_gamma_cm-1": [56, 59, 70, 70, 80, 81, 81, 82, 86, 88, 90, 99, 101, 108, 108, 109, 117, 119, 121, 126, 138, 140, 141, 143, 150, 153, 159, 172, 178, 181, 184, 189, 193, 198, 199, 203, 204, 206, 208, 225, 234, 238, 248, 255, 257, 262, 266, 268, 271, 274, 279, 281, 295, 296, 304, 319, 322, 323, 336, 341, 374, 383, 385, 388, 398, 405, 411, 422, 440, 490, 499, 501, 523, 538, 540, 551, 610, 610, 629, 646, 668], "frequencies_at_zone_boundary_cm-1": {"q = (1/2, 0, 0)": [37, 47, 48, 54, 56, 61, 73, 75, 83, 85, 86, 91, 92, 93, 96, 96, 107, 110, 112, 114, 123, 123, 127, 130, 135, 139, 142, 147, 152, 158, 161, 171, 178, 191, 192, 193, 199, 199, 208, 213, 214, 218, 224, 226, 236, 239, 248, 251, 253, 257, 262, 287, 289, 289, 292, 304, 309, 314, 317, 325, 333, 335, 374, 380, 388, 393, 398, 408, 410, 426, 428, 453, 482, 501, 506, 528, 538, 541, 607, 610, 610, 629, 646, 668], "q = (1/2, 0, 1/2)": [39, 39, 53, 53, 66, 66, 69, 69, 79, 79, 84, 84, 88, 88, 97, 97, 102, 102, 113, 113, 131, 131, 135, 135, 144, 144, 149, 149, 161, 161, 174, 174, 185, 185, 189, 189, 202, 202, 207, 207, 216, 216, 225, 225, 230, 230, 243, 243, 251, 251, 269, 269, 276, 276, 301, 301, 313, 313, 337, 337, 344, 344, 355, 355, 392, 392, 412, 412, 418, 418, 428, 428, 504, 504, 523, 523, 540, 540, 547, 547, 654, 654, 664, 664], "q = (0, 0, 1/2)": [42, 42, 49, 49, 67, 67, 70, 70, 82, 82, 86, 86, 89, 89, 97, 97, 105, 105, 112, 112, 116, 116, 132, 132, 142, 142, 147, 147, 169, 169, 177, 177, 189, 189, 193, 193, 201, 201, 210, 210, 215, 215, 227, 227, 233, 233, 241, 241, 254, 254, 270, 270, 289, 289, 300, 300, 306, 306, 329, 329, 344, 344, 367, 367, 383, 383, 405, 405, 418, 418, 433, 433, 501, 501, 530, 530, 534, 534, 546, 546, 652, 652, 664, 664], "q = (0, 1/2, 1/2)": [45, 45, 64, 64, 71, 71, 76, 76, 80, 80, 81, 81, 88, 88, 94, 94, 104, 104, 107, 107, 127, 127, 141, 141, 150, 150, 158, 158, 177, 177, 181, 181, 188, 188, 193, 193, 205, 205, 205, 205, 224, 224, 236, 236, 244, 244, 246, 246, 259, 259, 267, 267, 283, 283, 305, 305, 310, 310, 315, 315, 337, 337, 346, 346, 387, 387, 395, 395, 454, 454, 475, 475, 509, 509, 518, 518, 529, 529, 538, 538, 654, 654, 655, 655], "q = (0, 1/2, 0)": [51, 51, 58, 58, 70, 70, 75, 75, 82, 82, 84, 84, 91, 91, 97, 97, 101, 101, 118, 118, 128, 128, 138, 138, 143, 143, 150, 150, 156, 156, 178, 178, 187, 187, 194, 194, 196, 196, 207, 207, 229, 229, 234, 234, 248, 248, 253, 253, 270, 270, 273, 273, 285, 285, 299, 299, 312, 312, 316, 316, 326, 326, 355, 355, 383, 383, 400, 400, 434, 434, 482, 482, 501, 501, 512, 512, 528, 528, 607, 607, 611, 611, 658, 658], "q = (1/2, 1/2, 0)": [53, 53, 62, 62, 72, 72, 74, 74, 83, 83, 85, 85, 91, 91, 94, 94, 101, 101, 124, 124, 129, 129, 130, 130, 135, 135, 156, 156, 159, 159, 179, 179, 183, 183, 195, 195, 202, 202, 220, 220, 225, 225, 231, 231, 241, 241, 247, 247, 263, 263, 275, 275, 290, 290, 295, 295, 308, 308, 318, 318, 330, 330, 351, 351, 386, 386, 413, 413, 436, 436, 471, 471, 501, 501, 515, 515, 539, 539, 598, 598, 610, 610, 658, 658], "q = (1/2, 1/2, 1/2)": [56, 56, 68, 68, 72, 72, 73, 73, 80, 80, 83, 83, 85, 85, 94, 94, 103, 103, 103, 103, 134, 134, 135, 135, 151, 151, 153, 153, 177, 177, 179, 179, 193, 193, 196, 196, 208, 208, 213, 213, 219, 219, 228, 228, 245, 245, 254, 254, 257, 257, 269, 269, 280, 280, 292, 292, 306, 306, 314, 314, 335, 335, 349, 349, 394, 394, 404, 404, 453, 453, 472, 472, 510, 510, 525, 525, 530, 530, 533, 533, 654, 654, 654, 654]}, "dispersion_cm-1": {"(ζ, 0, 0)": {"ζ = 0": [0, 0, 0, 56, 59, 70, 70, 80, 81, 81, 82, 86, 88, 90, 99, 101, 108, 109, 117, 119, 119, 121, 126, 138, 140, 141, 143, 150, 153, 159, 172, 178, 184, 185, 189, 193, 197, 199, 203, 204, 206, 209, 225, 234, 238, 248, 255, 257, 262, 266, 269, 273, 274, 281, 295, 296, 298, 319, 322, 322, 336, 341, 374, 383, 385, 388, 398, 405, 408, 422, 440, 457, 490, 499, 501, 523, 538, 540, 605, 610, 610, 631, 646, 668], "ζ = 1/4*": [21, 28, 49, 55, 59, 63, 66, 76, 77, 83, 84, 88, 90, 91, 95, 103, 109, 112, 113, 118, 120, 121, 128, 136, 137, 143, 145, 146, 152, 155, 167, 175, 180, 187, 189, 191, 198, 202, 203, 211, 212, 215, 226, 227, 237, 244, 249, 256, 256, 259, 266, 281, 281, 293, 295, 296, 301, 317, 319, 326, 335, 338, 377, 378, 385, 392, 397, 407, 409, 425, 434, 455, 486, 500, 504, 526, 538, 540, 606, 610, 610, 630, 646, 668], "ζ = 1/2": [37, 47, 48, 54, 56, 61, 73, 75, 83, 85, 86, 91, 92, 93, 96, 96, 107, 110, 112, 114, 123, 123, 127, 130, 135, 139, 142, 147, 152, 158, 161, 171, 178, 191, 192, 193, 199, 199, 208, 213, 214, 218, 224, 226, 236, 239, 248, 251, 253, 257, 262, 287, 289, 289, 292, 304, 309, 314, 317, 325, 333, 335, 374, 380, 388, 393, 398, 408, 410, 426, 428, 453, 482, 501, 506, 528, 538, 541, 607, 610, 610, 629, 646, 668]}, "(0, ζ, 0)": {"ζ = 0": [0, 0, 0, 58, 59, 70, 71, 80, 81, 81, 86, 87, 88, 90, 99, 101, 108, 108, 109, 117, 121, 124, 126, 140, 141, 143, 144, 150, 155, 159, 172, 178, 181, 184, 189, 193, 198, 199, 203, 204, 209, 211, 225, 234, 245, 248, 255, 262, 266, 268, 269, 271, 274, 279, 295, 296, 304, 314, 322, 323, 336, 341, 348, 383, 383, 385, 388, 405, 411, 422, 440, 451, 490, 499, 514, 538, 540, 551, 592, 610, 610, 629, 646, 668], "ζ = 1/4*": [30, 33, 59, 64, 67, 70, 76, 77, 81, 82, 85, 85, 91, 94, 98, 99, 101, 105, 109, 115, 120, 126, 131, 135, 139, 145, 148, 153, 159, 172, 173, 174, 185, 186, 189, 191, 194, 196, 205, 208, 214, 220, 233, 239, 241, 246, 249, 262, 266, 269, 270, 272, 281, 288, 292, 300, 307, 317, 321, 330, 331, 333, 345, 366, 369, 394, 397, 403, 419, 433, 453, 477, 486, 498, 522, 525, 529, 546, 596, 610, 610, 621, 650, 666], "ζ = 1/2": [51, 51, 58, 58, 70, 70, 75, 75, 82, 82, 84, 84, 91, 91, 97, 97, 101, 101, 118, 118, 128, 128, 138, 138, 143, 143, 150, 150, 156, 156, 178, 178, 187, 187, 194, 194, 196, 196, 207, 207, 229, 229, 234, 234, 248, 248, 253, 253, 270, 270, 273, 273, 285, 285, 299, 299, 312, 312, 316, 316, 326, 326, 355, 355, 383, 383, 400, 400, 434, 434, 482, 482, 501, 501, 512, 512, 528, 528, 607, 607, 611, 611, 658, 658]}, "(0, 0, ζ)": {"ζ = 0": [0, 0, 0, 56, 59, 70, 70, 81, 81, 81, 82, 86, 88, 90, 99, 107, 108, 109, 111, 117, 119, 121, 126, 138, 141, 143, 150, 153, 153, 159, 172, 178, 181, 184, 189, 193, 197, 199, 203, 204, 206, 209, 225, 234, 238, 255, 257, 262, 266, 267, 269, 274, 279, 281, 295, 296, 297, 314, 319, 322, 336, 341, 374, 383, 385, 387, 398, 405, 409, 422, 436, 440, 490, 499, 501, 523, 538, 540, 552, 610, 629, 646, 657, 668], "ζ = 1/4*": [25, 28, 46, 53, 61, 66, 70, 74, 79, 84, 86, 86, 89, 91, 95, 101, 103, 110, 112, 114, 116, 120, 125, 141, 141, 145, 149, 149, 155, 173, 176, 179, 182, 184, 190, 194, 195, 203, 204, 207, 209, 212, 223, 228, 236, 244, 251, 254, 260, 261, 269, 276, 286, 290, 291, 296, 303, 312, 321, 326, 340, 343, 366, 382, 384, 384, 402, 408, 409, 422, 433, 438, 499, 501, 502, 526, 536, 542, 550, 577, 648, 650, 656, 668], "ζ = 1/2": [42, 42, 49, 49, 67, 67, 70, 70, 82, 82, 86, 86, 89, 89, 97, 97, 105, 105, 112, 112, 116, 116, 132, 132, 142, 142, 147, 147, 169, 169, 177, 177, 189, 189, 193, 193, 201, 201, 210, 210, 215, 215, 227, 227, 233, 233, 241, 241, 254, 254, 270, 270, 289, 289, 300, 300, 306, 306, 329, 329, 344, 344, 367, 367, 383, 383, 405, 405, 418, 418, 433, 433, 501, 501, 530, 530, 534, 534, 546, 546, 652, 652, 664, 664]}}, "density_of_states": {"bin_width_cm-1": 40, "percent_of_modes": [1, 10, 14, 9, 10, 9, 9, 7, 6, 4, 4, 2, 4, 5, 1, 1, 4]}, "mean_frequency_cm-1": 261, "mean_frequency_by_element_cm-1": {"Ba": 95, "Nd": 144, "In": 182, "O": 352}, "debye_temperature_of_the_mean_frequency_K": 501, "widest_gap_cm-1": 0, "zero_point_energy_meV_per_atom": 48.6, "vibrational_free_energy_meV_per_atom": {"50 K": 48, "100 K": 45, "200 K": 31, "298 K": 8, "600 K": -103, "1000 K": -308}, "vibrational_entropy_J_per_K_mol_atoms": {"50 K": 2.7, "100 K": 8.4, "200 K": 18.8, "298 K": 26.7, "600 K": 42.7, "1000 K": 55.1}, "isochoric_heat_capacity_J_per_K_mol_atoms": {"50 K": 5.3, "100 K": 11.5, "200 K": 18.3, "298 K": 21.3, "600 K": 23.9, "1000 K": 24.5}, "isochoric_specific_heat_at_298_K_J_per_g_K": 0.323, "mean_on_site_force_constant_N_per_m": {"Ba": 91, "Nd": 230, "In": 284, "O": 139}, "rms_displacement_along_one_axis_at_298_K_Å": {"Ba": 0.094, "Nd": 0.075, "In": 0.068, "O": 0.103}, "rms_displacement_along_one_axis_at_0_K_Å": {"Ba": 0.039, "Nd": 0.033, "In": 0.032, "O": 0.063}, "rms_displacement_by_axis_at_298_K_Å": {"Ba": {"a": 0.092, "b": 0.092, "c": 0.099}, "Nd": {"a": 0.072, "b": 0.07, "c": 0.086}, "In": {"a": 0.068, "b": 0.073, "c": 0.061}, "O": {"a": 0.102, "b": 0.102, "c": 0.107}}}, "structure": {"cell": {"a": 9.132, "b": 6.081, "c": 8.291, "beta": 103.38}, "sites": [["Ba", "4e", 0.1465, 0.2486, 0.0288], ["Nd", "4e", 0.4525, 0.7475, 0.6068], ["In", "4e", 0.1678, 0.7443, 0.2938], ["O", "4e", 0.0141, 0.0137, 0.2273], ["O", "4e", 0.1819, 0.6928, 0.0475], ["O", "4e", 0.3492, 0.0075, 0.8753], ["O", "4e", 0.3865, 0.5471, 0.831]], "relaxed_in": "r²SCAN", "starting_structure": "a measured one from the Crystallography Open Database"}, "ground_state": {"method": "r²SCAN", "program": "our DFT code", "energy_above_hull_meV_per_atom": 0, "magnetic_order_without_4f_moments": "none"}, "notes_on_the_results": {"notes": ["The optical frequencies at Γ are without the shift of the longitudinal modes, which takes none above the highest.", "The zone's boundary is listed only where a wave doubles the cell. The softest mode there has 48% of its kinetic energy on Ba, 39% on In and 12% on O, and moves the atoms mostly along b.", "The spectrum has no gap wider than 6 cm⁻¹."]}, "run_times": {"this_property": ["Our DFT code, r²SCAN single point, 190 runs: from 18 s (28 atoms, 64 k-points) to 90 s (56 atoms, 32 k-points) on 16 vCPUs (AMD EPYC), summing to 2.6 h.", "Our DFT code, r²SCAN DFPT permittivity and Born charges with their ground state (28 atoms, 24 k-points, 96-point k-mesh for the field's response in a reduced basis): 1.9 min on one H100 GPU.", "phonopy, phonon spectrum and thermal properties from given force constants (28 atoms): 7 s on 4 vCPUs (AMD EPYC).", "phonopy, phonon density of states from given force constants (28 atoms): 3 s on 4 vCPUs (AMD EPYC).", "phonopy, phonon dispersion from given force constants (28 atoms): 2 s on 4 vCPUs (AMD EPYC).", "Together these used 41 vCPU-hours and 1.9 min of an H100."]}}